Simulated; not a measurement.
{"formula": "HgCdS2", "space_group": "Pna2_1", "property": "point defect", "of": {"defect": "interstitial H"}, "method": {"name": "DD-RSH-CAM supercell at one k-point, with the atoms held where r²SCAN+rVV10 left them after a search in PBEsol, and corrected for its size", "program": "VASP 6.6.1, with our DFT code for the band gap and the permittivities, and pydefect 0.10.1 for the correction", "known_error": "Hydrogen's levels were 0.13 eV from measured ones on average in eight semiconductors."}, "notes": ["Charges from +1 to −1 were calculated, in a supercell of 48 atoms whose images lie 9.9 Å apart. There, at one mean-value k-point, away from Γ, VASP relaxed twelve defect structures with PBEsol, and then, with r²SCAN+rVV10, the best at each charge that the defect held. A relaxation stops, often at its first step in the second functional, once it is predicted to gain under 4 meV more in the first or 8 meV in the second, and that gain is counted. One that runs out of steps may have up to 50 meV left. The size correction (after Kumagai and Oba) uses a static permittivity of 12.5 to 13.8 by axis.", "Only its likeliest places were calculated, so a lower one may have been missed. Only the nearest neighbours are listed, so longer bonds may be left out.", "A shallow level's depth isn't the hybrid's own, since the model takes its mass and permittivity from the study in r²SCAN.", "The remaining notes are on the crystal's structure and ground state.", "Without spin–orbit coupling, a narrow gap in r²SCAN+rVV10 of a compound of Sb, Te, Hg or Tl can be too wide as well as too narrow."], "caution": "Some of these results are doubtful; see the notes after them.", "values": {"host_band_gap_eV": 1.69, "stable_charges": [1, 0], "transition_levels": [{"charges": "+1/0", "above_valence_band_eV": 1.69, "below_conduction_band_eV": 0.0, "kind": "shallow donor"}]}, "structure": {"cell": {"a": 7.2, "b": 8.304, "c": 6.777}, "sites": [["Hg", "4a", 0.0834, 0.1245, 0], ["Cd", "4a", 0.0838, 0.6245, 0.0002], ["S", "4a", 0.0821, 0.6237, 0.6261], ["S", "4a", 0.0844, 0.1269, 0.6224]], "relaxed_in": "r²SCAN+rVV10", "starting_structure": "a calculated one from the Alexandria database"}, "ground_state": {"method": "r²SCAN+rVV10", "program": "our DFT code", "energy_above_hull_meV_per_atom": 25, "magnetic_order": "none"}, "notes_on_the_results": {"notes": ["VASP then ran DD-RSH-CAM on two of the defect's structures and on the perfect cell, with the atoms held. Those are the states that were stable in r²SCAN or might become so, and the hybrid hasn't tested any other charge. The valence-band top is the perfect cell's highest level, moved by r²SCAN's step from its k-point to the true top, and the gap of 1.7 eV is DD-RSH-CAM's by our DFT code. These values leave out spin–orbit coupling, which narrows the ground state's gap by 0.03 eV. DD-RSH-CAM's share of exact exchange falls from 100% at short range to 14% at long range, which is the inverse of the crystal's electronic permittivity, and is half way between at 0.4 Å.", "As the Fermi level rises through the gap, the defect's charge goes from +1 to 0. (+1/0) is shallow: no deeper state of its electron was found, and a hydrogen-like model with a calculated band mass of 0.11 free-electron masses binds it by under 0.01 eV. No negative state was found to be stable in the gap.", "Counting from the valence-band top, the study from r²SCAN+rVV10's energies, in HSE06's gap of 1.3 eV, has (+1/0) shallow, under 0.01 eV from the conduction-band bottom by a hydrogen-like model.", "At a charge of +1, it has 1 S at 1.34 Å.", "In DD-RSH-CAM some of the charge is in a band at a charge of 0, so that state is left out.", "These further numbers aren't settled. A state at a charge of 0 isn't counted, since some of the charge is in a band. If it is counted, then by DD-RSH-CAM's own states, at +1 and 0, (+1/0) lies 1.02 eV inside the conduction band. The energy of so spread an electron depends on the cell. At its one k-point, the perfect crystal's lowest empty level lies 1.36 eV above the conduction-band bottom, and the electron gains up to 0.24 eV by exchange with itself."]}, "run_times": {"this_property": ["Our DFT code, r²SCAN DFPT permittivity and Born charges with their ground state (16 atoms, 96 k-points, further k-points of its own for the field's response): 2.8 min on 16 vCPUs (AMD EPYC).", "Our DFT code, RPA@r²SCAN dielectric matrix at one q-point with its ground state (16 atoms, 2 k-points, 1,690 empty bands, 150 eV screening cutoff): 1.8 min on 16 vCPUs (Intel Xeon).", "Our DFT code, DD-RSH-CAM single point (16 atoms, 54 k-points): 2.3 min on 32 vCPUs (Intel Xeon).", "Our DFT code, r²SCAN single point, 2 runs (16 atoms): 27 s (36 k-points) and 38 s (96 k-points) on 4 vCPUs (AMD EPYC).", "Our DFT code, r²SCAN single point with band energies (16 atoms, 72 k-points, bands at 93 k-points): 34 s on 16 vCPUs (AMD EPYC).", "Our DFT code, r²SCAN single point with band energies (16 atoms, 72 k-points, bands at 4 k-points): 43 s on 4 vCPUs (AMD EPYC).", "Our DFT code, HSE06 single point (16 atoms, 54 k-points): 2.0 min on 32 vCPUs (AMD EPYC).", "Our DFT code, r²SCAN single point with band energies (16 atoms, 54 k-points, bands at 4 k-points): 18 s on 4 vCPUs (AMD EPYC).", "Our DFT code, r²SCAN DFPT Γ-point phonons, permittivity and Born charges with their ground state (16 atoms, 96 k-points, further k-points of its own for the field's response): 5.4 min on 16 vCPUs (AMD EPYC).", "pydefect, finite-size charge corrections, 14 runs: 1 to 3 s each on 4 vCPUs (AMD EPYC), summing to 28 s.", "Its runs, timed or not, include those on the perfect crystal, and the semilocal search for the defect's structures."]}}